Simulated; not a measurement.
{"formula": "Ba3Pt2In3", "space_group": "Cmcm", "property": "optical response and colour of a metal", "method": {"name": "r²SCAN", "program": "dft", "known_error": "In our tests on 21 metals, its reflectance near 633 nm missed the measured one by 4 percentage points in the median, but by 19 to 28 in copper, TiN and AuAl₂, and in an earlier test by 38 in VN."}, "notes": ["The spectrum is that of independent particles, without local fields or spin–orbit coupling. The free electrons' damping isn't calculated, but taken as 0.1 eV. The transitions between bands are smeared by 0.1 eV, and their lifetimes, which would smooth peaks and dips, are left out.", "A reflectance is a flat surface's at normal incidence, and the colour is that of its mirror reflection in daylight. They and ε are means over polarisations. The film is free-standing and has that mean ε, and the sunlight is AM1.5G. The sphere is far smaller than the wavelength, and a value for a range is a mean over photon energy.", "The lowest plasmon is taken as the first energy at which ε₁ rises through zero with an ε₂ under 2, or under 5 if that zero is sharp. The strongest peak of energy loss can lie far higher. Over 8 eV ε₁ often grazes zero, so the plasmon can be many eV wide, and another zero could have counted. Its energy hasn't been tested against measurement."], "structure": {"cell": {"a": 4.523, "b": 12.441, "c": 17.543}, "sites": [["Ba", "4c", 0, 0.1577, 0.25], ["Ba", "8f", 0, 0.4478, 0.104], ["Pt", "8f", 0, 0.2578, 0.6137], ["In", "4c", 0, 0.8618, 0.25], ["In", "8f", 0, 0.1718, 0.0374]], "relaxed_in": "r²SCAN", "starting_structure": "a calculated one from the Alexandria database"}, "values": {"unscreened_plasma_energy_of_free_electrons_eV": 2.82, "least_unscreened_plasma_energy_over_polarisations_eV": 1.89, "polarisation_of_plasmon_and_onset": "along a", "lowest_plasmon_eV": 9.74, "interband_onset_eV": null, "reflectance_percent": {"450 nm": 42, "550 nm": 42, "633 nm": 52, "650 nm": 54}, "permittivity_at_633_nm": {"ε1": -3.8, "ε2": 11}, "interband_ε2": {"0.5 eV": 66, "0.75 eV": 38, "1 eV": 22, "1.25 eV": 18, "1.5 eV": 15, "2 eV": 10, "3 eV": 9.2, "5 eV": 3.4}, "plasmonic_quality_−ε1/ε2_at_633_nm": 0.35, "colour_CIELAB": {"L*": 72, "a*": 4, "b*": 2, "C*": 5}, "sunlight_absorbed_by_an_opaque_piece_percent": 46, "daylight_through_a_10_nm_film_percent": 40, "width_of_hyperbolic_range_eV": 0.0, "absorption_of_a_small_sphere_in_water_um2_per_um3": {"400 to 700 nm": 24, "700 to 1350 nm": 7.8}, "mean_interband_ε2_from_800_to_2500_nm": 29}, "ground_state": {"method": "r²SCAN", "program": "dft", "energy_above_hull_meV_per_atom": 37, "magnetic_order": "none"}, "notes_on_the_results": {"notes": ["The free electrons' plasma energy is 2.82 eV (3.7 along a, 1.9 along b and 2.5 along c). The plasmon is given for light polarised along a, where the crystal conducts best. That polarisation's ε₁ first rises through zero at 2.22 eV, but with an ε₂ of 9.1 that is too damped to count as a plasmon. The lowest zero that is sharp, or has little loss, is the plasmon at 9.74 eV.", "For light polarised along a, the ε₂ of the transitions between bands is already over 1 at 0.3 eV, the lowest energy that is looked at, so no onset is given. A clear window, in which it stays under 1 just above the plasmon, is looked for only where the plasmon lies under 5 eV.", "At 633 nm, depending on the polarisation, it reflects 54% along a, 48% along b and 55% along c, a contrast of 7 points.", "Between 0.5 and 5 eV, a small sphere of it in water absorbs with its most prominent peak at 4.80 eV, where its cross-section for each volume is 116 μm² per μm³ and ε is −2.7 + 3.4i for the polarisation that absorbs most. The sphere's plasmon needs ε₁ near −3.5 and a small ε₂.", "From 2.11 eV to 3.52 eV, ε₁ is negative for one polarisation and positive for another, and that is the widest of several such stretches. But to count as hyperbolic it has to be larger in size than ε₂ in both, and no such range is 0.05 eV wide. Within that stretch it comes nearest at 2.43 eV, where ε is −0.64 + 10i along a, 2.1 + 9.8i along b and −2.3 + 11i along c."]}, "run_times": {"this_property": ["r²SCAN single point with independent-particle optics (16 atoms, 180 k-points, 291 bands, k·p interpolation between the k-points): 1.8 min on 16 vCPUs (AMD EPYC)."]}}